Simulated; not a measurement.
{"formula": "Sr2InWO6", "space_group": "P2_1/c", "property": "magnetic ordering temperature, exchange couplings and magnons", "method": {"name": "r²SCAN+U (U = 3 eV on W) fit to collinear orders' energies, with a classical Monte Carlo", "program": "The DFT code and UppASD 6.0.2", "known_error": "On oxides and fluorides with a U it was mostly too low, and came within a quarter of the measured ordering temperature for 7 of 9 in our first test but only 1 of 11 in a second, where it gave 0.1 to 2 times the measured one, and it was far too high for a ferromagnetic iodide."}, "notes": ["The couplings are from the energies of collinear orders, with the relaxed crystal held. 17 runs were made, in cells of up to 40 atoms. The k-meshes have 16 to 36 points.", "The Curie–Weiss temperature is much rougher than an ordering temperature, and can have the wrong sign where couplings compete.", "A coupling's neighbours are the number of such pairs that an atom of its first site has, on average.", "With the same couplings, quantum spins S would have mean-field and Curie–Weiss temperatures (S + 1)/S times as large as these classical ones.", "With a U the couplings and magnons may still be too strong. Classical spins order too low, which can hide that in the temperature.", "The values leave out spin–orbit coupling.", "The remaining notes are on the crystal's structure and ground state.", "The gap in r²SCAN+U may be too narrow, but a U on Mo or W can also open a gap in a crystal that is really a metal.", "The magnetic orders were compared without spin–orbit coupling, which is strong on W, and can change which is lowest.", "r²SCAN+U can choose the wrong magnetic order, or give one to a crystal that really has none.", "A U can give moments to a compound with one d electron that really has none, as it does the metal SrVO₃, and VO₂, whose ions really pair."], "caution": "Some of these results are doubtful; see the notes after them.", "values": {"curie_temperature_K": 6.1, "mean_field_temperature_K": 8.0, "curie_weiss_temperature_K": 8.0, "model_keeps_the_order": true, "magnon_bandwidth_meV": 6.9, "spin_wave_stiffness_meV_Å2": 21, "exchange_stiffness_pJ_per_m": 0.06, "mean_spins_with_what_they_induce_μB": {"W": 1.0}, "chief_couplings": [{"pair": "W–W", "distance_Å": 5.72, "neighbours": 4, "J_meV": 0.29}, {"pair": "W–W", "distance_Å": 5.76, "neighbours": 6, "J_meV": 0.15}]}, "structure": {"cell": {"a": 5.706, "b": 5.747, "c": 9.895, "beta": 124.67}, "sites": [["Sr", "4e", 0.2558, 0.0315, 0.7513], ["In", "2a", 0, 0, 0], ["W", "2d", 0.5, 0, 0.5], ["O", "4e", 0.1877, 0.0202, 0.2584], ["O", "4e", 0.2662, 0.6993, 0.0323], ["O", "4e", 0.3346, 0.2215, 0.0412]], "relaxed_in": "r²SCAN+U (U = 3 eV on W)", "starting_structure": "a calculated one from the Alexandria database"}, "ground_state": {"method": "r²SCAN+U", "program": "dft", "energy_above_hull_meV_per_atom": 34, "magnetic_order": "ferromagnetic"}, "notes_on_the_results": {"notes": ["They are fitted to E = −Σ J e·e over pairs of unit vectors, so a positive J favours parallel spins. There are 6 couplings, out to 8.1 Å, which take in those of longer bonds. Of the couplings, 3 are too small to tell from none, and taken as none. The fit misses the energies by 0.05 meV per spin, where those energies span 1.8 meV per spin. So large a misfit could hide weak couplings that matter, so the results are rough.", "All of one atom's couplings add up to: W +2.06 meV.", "In the model this order is stable against every small turn, so no spiral, canting or other order lies lower.", "The magnons are from linear spin-wave theory without anisotropy. Their stiffness is the geometric mean of three principal values that run from 11 to 31 meV Å²."]}, "run_times": {"this_property": ["r²SCAN+U single point, 16 runs (spin-polarised): from 11 s (20 atoms, 36 k-points) to 29 s (40 atoms, 16 k-points) on 16 vCPUs (AMD EPYC), summing to 5.5 min.", "r²SCAN+U single point (20 atoms, 36 k-points, spin-polarised): 29 s on 4 vCPUs (AMD EPYC).", "UppASD, classical Heisenberg Monte Carlo temperature scan with the model's ground state and spin waves (2 spins and 10 couplings per cell, supercells of some thousands of spins): 24 s on 16 vCPUs (AMD EPYC).", "Together these used 96 vCPU-minutes."]}}